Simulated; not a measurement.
{"step": "RhCp(CO)2* + O* → Rh(cyclo[CCHCHCHCH])(CO)2* + OH*", "abbreviations": {"Cp": "cyclopentadienyl, C5H5"}, "face": "Rh(100)", "about": "Part of a network of reactions for the thermal atomic layer deposition of Rh on itself. The slab was cut from the crystal at rev-vdW-DF2's lattice (a = 3.811 Å), and is 7.6 Å thick, with its lowest 60% of atoms held. In rev-vdW-DF2 its surface energy is 14% above that of the lowest face that was tried, (111). In rev-vdW-DF2's tests of this slab with Cl, CO and an adatom, a finer k-mesh than the energies' moved an energy of adsorption by up to 0.01 eV (0.6%), a wider cell (where the site was the same) by 0.007 eV (0.4%), and more held layers by 0.02 eV (1.1%), where the percentages are of those energies' mean size.", "method": "Plane-wave PAW DFT in our DFT code. rev-vdW-DF2 made the structures and vibrations, from starts that learned potentials proposed, and r²SCAN+rVV10, optB88-vdW and RPBE are single points on those structures. optB88-vdW is close kin to rev-vdW-DF2, so their agreement shows little, and RPBE has no dispersion, so it binds large fragments too weakly. A star marks what is adsorbed. Each fragment is alone in its cell on a clean face, where a film that grows is crowded and rough. Energies are electronic, with no zero-point energy unless they say so. The slab is Rh125, with its lowest 75 atoms held, in a cell of 1.82 nm² by 25 Å, with a dipole correction. Its k-mesh is 2×2 shifted for structures and 3×3 shifted for energies, which are extrapolated from a Gaussian smearing of 0.2 eV. Each energy had a search for lower electronic states. rev-vdW-DF2's also tested for a magnet, and the other methods have spin only where it found one. Wavenumbers are with the slab held still, so by the reduced mass the stretch of a bond to one of its atoms is too low, by up to about half where that atom is much the lighter. Reactants and products are each at their lowest found, and apart, from runs that aren't among those timed here. For a metal complex that any cycle doses, a whole silane, H2, O2, O3 and N2O, that is only among the forms in which it lands from the gas. Atoms count as bonded within 1.22 times the sum of their covalent radii plus 0.1 Å, and hollows of different stacking aren't told apart.", "search": "The learned potential PET-MAD began 18 scans and 40 guesses with the bonds half made, and refined the lowest, which it also tried at 24 other places. Another learned potential climbed from 32 copies of the lowest tops. DFT tried 3 of the lowest paths, and a lower one may exist. Moves between sites and conformers are taken to be faster than the step. One calculator jumped between all these structures, which is the likely cause of any warning on its trajectory's energy.", "known_errors": ["Against 15 barriers of small molecules on Ru, Rh, Ir and NiAl, derived from measurements (three are those of functionals that match molecular beams, one of them RPBE), the mean absolute error was 0.41 eV (46% of the mean size) in rev-vdW-DF2, 0.50 (55%) in r²SCAN+rVV10, 0.35 (39%) in optB88-vdW and 0.16 (18%) in RPBE. On average rev-vdW-DF2 put the 7 from the gas 0.56 eV (77%) too low, the 5 splittings on the surface 0.29 eV (31%) too low and the 3 recombinations 0.28 eV (22%) too high. In rev-vdW-DF2, 29 differences between them of over 0.2 eV (0.87 on average) were 58% off, and 86% had the right sign. So rev-vdW-DF2 missed our pass mark (0.2 eV and 25%, with differences under 50% off and 85% right in sign). RPBE met it. Trends between faces are barely tested. No measured case had a halogen, a precursor or a large ligand, or was on Mo or a silicide.", "In all 26 whole reactions that were checked against tabulated enthalpies (of metal halides, carbonyls and RuO₄), all four methods put the way from the gaseous precursor to the film too far uphill, by a mean 1.6 to 1.9 eV a molecule (47% to 57% of the mean size). Their spread doesn't show this error, and how it's shared among the steps is unknown.", "A random 162 steps were searched again on PET-MAD alone, about three times as hard and from another seed. In rev-vdW-DF2 its top was over 0.1 eV lower (about 14% of a typical barrier) in 24, and that much higher in 11. Only 10 of the lower ones were converged saddles that lead to the products, and those were at most 0.5 eV lower.", "As a test of the program alone, VASP made r²SCAN+rVV10 single points on the same structures for 1099 steps of smaller fragments without spin. Its barriers differed from our DFT code's by a mean 0.004 eV (0.6% of their mean size), and by at most 0.03."], "outcome": "The top is a saddle that was converged on DFT's forces, with a negative curvature along its mode. DFT relaxations from its two sides gave the structures before and after it. Those could stop at 0.05 eV/Å, so either may be a shelf and no true minimum.", "top_above_the_reactants_eV": {"rev-vdW-DF2": 1.26, "r²SCAN+rVV10": 1.41, "optB88-vdW": 1.2, "RPBE": 0.83, "range": "0.58 eV, 49% of their mean size (0.21 eV without RPBE)"}, "reaction_energy_eV": {"rev-vdW-DF2": -0.61, "r²SCAN+rVV10": -0.63, "optB88-vdW": -0.65, "RPBE": -0.81, "range": "0.20 eV, 30% of their mean size (0.04 eV without RPBE)", "signs": "agree"}, "rates": {"about": "By transition-state theory, at kT/h over the highest in free energy of the top and the two sides, with no tunnelling, diffusion or count of equivalent paths. Where two fragments meet, a constant is per site, and is to be multiplied by both coverages. The adsorbate's atoms vibrate harmonically on a rigid slab, with imaginary modes and those under 50 cm⁻¹ raised to that, which understates the entropy of what is loosely bound.", "°C": [200, 300, 400], "forward": {"rev-vdW-DF2_zero_point_change_to_the_top_eV": -0.03, "rev-vdW-DF2_prefactor_over_the_top_at_300_°C_per_s": "7.3e+12", "log10_rate_constant_per_s": {"rev-vdW-DF2": [-0.2, 2.1, 3.7], "r²SCAN+rVV10": [-1.8, 0.8, 2.6], "optB88-vdW": [0.5, 2.6, 4.1], "RPBE": [4.3, 5.8, 6.9], "range": [6.1, 5.0, 4.3], "range_without_RPBE": [2.3, 1.8, 1.5]}}, "backward": {"rev-vdW-DF2_zero_point_change_to_the_top_eV": -0.08, "rev-vdW-DF2_prefactor_over_the_top_at_300_°C_per_s": "2.8e+12", "log10_rate_constant_per_s": {"rev-vdW-DF2": [-6.5, -3.2, -0.9], "r²SCAN+rVV10": [-8.4, -4.7, -2.2], "optB88-vdW": [-6.3, -3.0, -0.7], "RPBE": [-4.1, -1.3, 0.8], "range": [4.3, 3.4, 3.0], "range_without_RPBE": [2.1, 1.7, 1.5]}}}, "in_rev-vdW-DF2": {"apart": {"RhCp(CO)2*": "Rh to 4 Rh; C to 1 Rh (×5); C to 2 Rh", "O*": "O to 4 Rh", "Rh(cyclo[CCHCHCHCH])(CO)2*": "Rh to 4 Rh; C to 1 Rh (×7)", "OH*": "O to 2 Rh"}, "along_the_path": {"before": {"eV_against_the_top_on_the_structures_mesh": -0.72, "parting_C4–H5_Å": 1.09, "forming_H5–O16_Å": 2.69, "bonded": "Rh to 4 Rh; C to 1 Rh (×2); O to 2 Rh"}, "top": {"eV_against_the_top_on_the_structures_mesh": 0.0, "parting_C4–H5_Å": 1.36, "forming_H5–O16_Å": 1.28, "bonded": "Rh to 4 Rh; C to 1 Rh (×3); O to 2 Rh"}, "after": {"eV_against_the_top_on_the_structures_mesh": -1.14, "parting_C4–H5_Å": 2.73, "forming_H5–O16_Å": 0.98, "bonded": "Rh to 4 Rh; C to 2 Rh (×2); H to 1 Rh; C to 1 Rh (×2); O to 2 Rh"}}, "at_the_top": {"bonds_to_the_slab_Å": {"Rh1–Rh(s)": [2.68, 2.73, 2.78, 2.86], "C4–Rh(s)": [2.18], "C12–Rh(s)": [1.93], "C14–Rh(s)": [1.99], "O16–Rh(s)": [1.97, 2.0]}, "own_bonds_Å": {"Rh1–C2": 2.34, "Rh1–C4": 2.34, "C2–C4": 1.46, "C4–H5": 1.36, "Rh1–C6": 2.2, "C4–C6": 1.47, "Rh1–C8": 2.25, "C6–C8": 1.43, "Rh1–C10": 2.28, "C2–C10": 1.43, "C8–C10": 1.43, "Rh1–C12": 2.1, "C12–O13": 1.18, "Rh1–C14": 2.03, "C14–O15": 1.18}, "bader_charge_e": -0.85, "bader_charges_e": {"Rh1": 0.4, "C2": -0.09, "C4": -0.29, "C6": -0.09, "C8": -0.07, "C10": -0.08, "C12": 0.83, "O13": -1.1, "C14": 0.82, "O15": -1.09, "O16": -0.84}, "work_function_eV": {"clean": 5.37, "with_it": 5.05}, "d_band_centre_of_the_bonded_atoms_when_clean_eV": -1.69, "largest_move_of_a_slab_atom_Å": 0.18, "wavenumbers_cm-1": "1496i 41 63 72 84 106 138 150 158 208 212 267 280 311 319 352 382 390 399 429 438 489 516 547 574 779 797 800 810 880 907 961 1004 1035 1065 1075 1115 1243 1263 1306 1367 1386 1795 1812 3047 3123 3137 3155", "structure_Å": "Rh1 0.00 0.00 2.02; C2 -0.01 2.26 2.62; H3 0.58 3.08 2.22; C4 -1.36 1.90 2.18; H5 -2.49 2.56 1.81; C6 -1.74 0.82 3.10; H7 -2.70 0.32 3.07; C8 -0.71 0.59 4.07; H9 -0.75 -0.12 4.89; C10 0.38 1.45 3.74; H11 1.33 1.50 4.26; C12 -1.10 -1.79 1.98; O13 -1.39 -2.53 2.86; C14 1.70 -1.10 2.12; O15 2.44 -1.44 2.98; O16 -3.71 2.79 1.50; Rh(s) -1.33 -1.34 0.12; Rh(s) -1.27 1.48 0.04; Rh(s) 1.51 -1.28 0.15; Rh(s) 1.44 1.46 0.02; Rh(s) -3.99 1.40 0.09; Rh(s) -3.95 4.18 0.11"}}, "notes": ["Whatever has over nine atoms other than H is in a wider cell than the rest. Each energy is taken against its own cell's clean slab."], "doubts": ["Some of these results are doubtful; see the notes after them."], "notes_on_the_results": {"doubts": ["RhCp(CO)2* has a ring that lies on the slab, and holds its Rh by only one carbon, so it's well on the way to splitting.", "Rh(cyclo[CCHCHCHCH])(CO)2* has a ring that lies on the slab, and holds its Rh by only one carbon, so it's well on the way to splitting."]}, "run_times": ["a search for a fragment's poses with the learned potential PET-MAD (140 atoms): 3,087 s on 16 vCPUs (Intel Xeon).", "a search for a step's saddles with the learned potential PET-MAD (141 atoms): 2,918 s on 16 vCPUs (Intel Xeon).", "rev-vdW-DF2 search for a saddle and its ends in our DFT code, with the learned potential PET-MAD choosing the steps (141 atoms): 7,207 s on 16 vCPUs (Intel Xeon).", "rev-vdW-DF2 relaxation of a slab in our DFT code (125 atoms): 209 s on 16 vCPUs (Intel Xeon).", "a run of our DFT code that needed more memory, 2 runs (125 to 141 atoms): 447 to 912 s each on 16 vCPUs (AMD EPYC, Intel Xeon).", "rev-vdW-DF2 single point on a slab in our DFT code, with a search for lower electronic states, 2 runs (125 to 141 atoms): 376 to 1,073 s each on 32 vCPUs (AMD EPYC, Intel Xeon).", "r²SCAN+rVV10 single point on a slab in our DFT code, with a search for lower electronic states, 2 runs (125 to 141 atoms): 561 to 968 s each on 16 vCPUs (Intel Xeon).", "optB88-vdW single point on a slab in our DFT code, with a search for lower electronic states, 2 runs (125 to 141 atoms): 151 to 540 s each on 16 vCPUs (AMD EPYC, Intel Xeon).", "RPBE single point on a slab in our DFT code, with a search for lower electronic states, 2 runs (125 to 141 atoms): 153 to 285 s each on 16 vCPUs (AMD EPYC, Intel Xeon).", "rev-vdW-DF2 single point on a slab in our DFT code, with a search for lower electronic states (125 atoms): 210 s on 16 vCPUs (Intel Xeon).", "searches for saddles and their ends with a learned potential, and not DFT (141 atoms): 22 s on one shared H100.", "rev-vdW-DF2 force constants of an adsorbate by finite differences in our DFT code, 3 runs (141 atoms): 2,516 to 6,828 s each on 16 vCPUs (Intel Xeon)."]}